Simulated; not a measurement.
{"molecule": "RuF", "what": "How ruthenium monofluoride ionises, takes up an electron and breaks into ions, in the gas", "formula": "FRu", "about": "Each species is calculated as one molecule in vacuum, in its lowest form found. Molecules are chosen to fill series, and some have never been made.", "series": ["The ions of MF, in the gas", "The ions of RuX, in the gas", "The ions of RuOₙF, in the gas", "The ions of RuHₙF, in the gas", "The ions of RuFₙ, in the gas", "The ions of RuFClₙ, in the gas", "The ions of RuF(CO)ₙ, in the gas", "Ions by the loss of F from MF, in the gas", "Ions by the loss of X from RuX, in the gas", "Ions by the loss of F from RuOₙF, in the gas", "Ions by the loss of F from RuHₙF, in the gas", "Ions by the loss of F from RuFₙ, in the gas", "Ions by the loss of F from RuFClₙ, in the gas", "Ions by the loss of F from RuF(CO)ₙ, in the gas"], "method": {"program": "PySCF 2.15.1, with density fitting. Our own code converges most of its orbitals, by direct minimisation, moves the atoms, and does some of its sums in a faster order.", "structures": "Relaxed in ωB97X-D3(BJ) and def2-TZVP (def2-SVP on C and H past 12 atoms), with core potentials beyond Kr, and with diffuse s and p functions for an anion. Differences of its forces gave the harmonic vibrations. Hirshfeld's charges and spins rest on spherical, spin-restricted Hartree–Fock atoms in their ground configurations, with fractional fillings.", "search": "A neutral's shapes, conformers and spins were searched with the learned potential OrbMol-v2, and then with DFT. Each ion was relaxed in its likely spins, first in def2-SVP, from the neutral's structure, from forms that the potential proposed and, with up to 8 atoms, from stretched and bent ones. It's the lowest form that any start reached, even if its bonds changed. Other isomers weren't searched for, and may lie lower.", "energies": "Differences of single points on those structures, with all electrons and scalar relativity (X2C), in x2c-TZVPPall with diffuse s, p and d functions (on H, x2c-TZVPall with a diffuse s). Each electronic state is the lowest found in ωB97X-D3(BJ), and the other methods start from it. Open shells are unrestricted, and so is a singlet where that was found to lower it. The main method is ωB97M-V, whose VV10 term is added after convergence, and B2GP-PLYP is a double hybrid. Each species has the spin that is lowest in ωB97M-V, unless all three other functionals put another lower. PBE0, and r²SCAN more so, tend to spread a hole or an extra electron too widely, which makes such ions too stable. An anion counts only if it holds its electron, in ωB97M-V and at its own structure, since the energy of one that doesn't depends on the basis.", "CCSD(T)": "On BHandHLYP's determinant of the same state, in x2c-QZVPPall with diffuse s to f functions (on H, x2c-TZVPPall with diffuse s and p). The empty orbitals are cut to the natural ones with fillings over about 10⁻⁴, and MP2 adds the rest. The valence is correlated, with the outer core of groups 1 to 12 and the filled d shell of groups 13 and 14. It isn't extrapolated to a complete basis.", "shared_terms": "Every method's value includes the same spin–orbit shift, from two-component X2C with Boettger's screening, in a split-valence basis, with 30% exact and 70% non-collinear Slater exchange, whose spin part is scaled where a transition metal's spin would otherwise change. In tests that scaling itself lowered a state by up to 0.14 eV (2% of an ionisation energy), and which states had it isn't recorded. The shift can also miss much of a degenerate level's lowering, which matters most in small radicals of heavy metals. Adiabatic values and thresholds are for 0 K, with the same unscaled zero-point energies. Vertical ones have none. An affinity is positive where the anion lies below the neutral.", "neutrals_whose_search_was_refined_in_PBE0-D3(BJ)_in_dft": ["RuF"]}, "checks_against_measurements": ["On 24 measured vertical ionisation energies of transition metals' compounds (d⁰ and d¹⁰ halides and oxides, metallocenes and two carbonyls), ωB97M-V is off by a mean of 0.22 eV (2.3%), which passes the limit of 5% that was set beforehand, as do its trends. It had no case like this one, so this counts as unchecked.", "On 23 measured adiabatic ionisation energies of transition metals' compounds (small oxides, carbonyls, Cp compounds and three monofluorides), ωB97M-V is off by a mean of 0.22 eV (2.9%), which passes the limit of 5% that was set beforehand, as do its trends. It had no case like this one, so this counts as unchecked.", "On 36 measured adiabatic electron affinities of transition metals' compounds (mostly oxides and carbonyls, with only two halides), ωB97M-V is off by a mean of 0.20 eV (9.8%), which passes the limit of 12% that was set beforehand, as do its trends. It had no case like this one, so this counts as unchecked.", "On 14 measured vertical detachment energies (two thirds of them of metal halides' closed-shell anions), ωB97M-V is off by a mean of 0.13 eV (2.7%), but that is too few to judge. It gave no value for 1 more. Its mean signed error is -2.0%, and its largest is 0.22 eV. Its differences between related molecules are 17% off, and 5 of the 5 that are clearly not zero have the right sign. The other methods' mean errors are PBE0-D3(BJ) 11.1% on 14, r²SCAN-D4 15.0% on 14, B2GP-PLYP-D3(BJ) 5.4% on 14, CCSD(T) 1.2% on 14.", "On 16 measured thresholds of dissociative ionisation (of halomethanes, three hydrides and three carbonyls), ωB97M-V is off by a mean of 0.25 eV (2.1%), which passes the limit of 3% that was set beforehand, as do its trends. It had no case like this one, so this counts as unchecked.", "Vertical affinities and the other thresholds have no check of their own."], "check_of_the_search": "120 of these molecules, of up to 25 atoms, were drawn at random and calculated again from other starts, with twice the search. Of 63 main-group ones, 59 kept their ionisation energies and adiabatic affinity within 0.05 eV (about 0.5% of an ionisation energy), and in 1 a value changed by over 0.2 eV or only one search found the ion. Of 57 with a transition metal, 54 kept their ionisation energies and adiabatic affinity within 0.05 eV (about 0.5% of an ionisation energy), and in none a value changed by over 0.2 eV or only one search found the ion.", "check_in_a_second_code": "Psi4 1.11 repeated ωB97M-V's single points for 56 small molecules drawn at random, from its own first guess and with no search for the electronic state. Of 99 adiabatic ionisation energies and affinities, 88 agree within 0.02 eV (about 0.2% of an ionisation energy, or 1% of an affinity), and 9 differ by over 0.1 eV. In 8 of those Psi4's total energies are the higher, as they would be if it stopped in a higher state. The median difference is 0.3 meV. ", "doubts": ["One determinant may give only part of the spin–orbit lowering of the free Ru, so thresholds that produce it may be too high.", "One determinant may give only part of the spin–orbit lowering of the free Ru⁺, so thresholds that produce it may be too high.", "One determinant may give only part of the spin–orbit lowering of the free Ru⁻, so thresholds that produce it may be too high.", "Some of these results are doubtful; see the notes after them."], "ionisation": {"vertical_ionisation_energy": {"eV": {"ωB97M-V": 8.41, "PBE0-D3(BJ)": 8.33, "r²SCAN-D4": 8.27, "B2GP-PLYP-D3(BJ)": 8.31, "CCSD(T)": 8.23}, "agreement": "They agree on its sign, and span 0.18 eV (2% of ωB97M-V's).", "of_which_eV": {"spin–orbit": 0.16}}, "adiabatic_ionisation_energy": {"eV": {"ωB97M-V": 8.32, "PBE0-D3(BJ)": 8.21, "r²SCAN-D4": 8.16, "B2GP-PLYP-D3(BJ)": 8.21, "CCSD(T)": 8.14}, "agreement": "They agree on its sign, and span 0.18 eV (2% of ωB97M-V's).", "of_which_eV": {"zero-point": 0.01, "spin–orbit": 0.16}}, "the_ion's_relaxation_from_the_neutral's_structure_in_ωB97M-V_eV": -0.11, "the_orbital_that_is_emptied_in_ωB97M-V": {"percent_on": {"Ru 4d": 94, "F 2p": 5}, "rms_radius_Å": 1.1, "without_that_electron_it_is_a": "quintet"}}, "attachment": {"vertical_electron_affinity": {"eV": {"ωB97M-V": 1.07, "PBE0-D3(BJ)": 1.2, "r²SCAN-D4": 1.41, "B2GP-PLYP-D3(BJ)": 1.27, "CCSD(T)": 1.52}, "agreement": "They agree on its sign, and span 0.45 eV (42% of ωB97M-V's).", "of_which_eV": {"spin–orbit": -0.15}}, "adiabatic_electron_affinity": {"eV": {"ωB97M-V": 1.13, "PBE0-D3(BJ)": 1.25, "r²SCAN-D4": 1.45, "B2GP-PLYP-D3(BJ)": 1.32, "CCSD(T)": 1.57}, "agreement": "They agree on its sign, and span 0.44 eV (39% of ωB97M-V's).", "of_which_eV": {"zero-point": 0.01, "spin–orbit": -0.16}}, "anion's_vertical_detachment_energy": {"eV": {"ωB97M-V": 1.18, "PBE0-D3(BJ)": 1.33, "r²SCAN-D4": 1.55, "B2GP-PLYP-D3(BJ)": 1.38, "CCSD(T)": 1.62}, "agreement": "They agree on its sign, and span 0.44 eV (37% of ωB97M-V's).", "of_which_eV": {"spin–orbit": -0.15}}, "the_ion's_relaxation_from_the_neutral's_structure_in_ωB97M-V_eV": -0.05, "the_extra_electron's_orbital_in_the_relaxed_anion_in_ωB97M-V": {"percent_on": {"Ru 5s": 70, "Ru 4d": 7, "F 2p": 5, "beyond the free atoms' filled and partly filled shells": 16}, "rms_radius_Å": 2.1, "without_that_electron_it_is_a": "quartet"}}, "breaking": {"a_threshold_is": "The least energy that an electron has to bring, for two parts at rest in their lowest forms. An ion can appear later than that, since no barrier or rate of breaking is calculated, and attachment happens only at the molecule's resonances, which aren't calculated either. A negative threshold means that the step gives out energy. To break a bond into neutrals or an ion pair, an electron usually has to excite the molecule first, which can take several eV more than the energy given. Only the breaks that are listed were calculated, and another, such as one within a ligand or the loss of H2 or HX, may need less.", "breaks": [{"parts": [{"species": "Ru", "name": "ruthenium atom", "spins": {"Ru": "quintet", "Ru⁺": "quartet", "Ru⁻": "quartet"}, "in_ωB97M-V_eV": {"adiabatic ionisation energy": 6.88, "adiabatic electron affinity": 0.95}}, {"species": "F", "name": "fluorine atom", "spins": {"F": "doublet", "F⁺": "triplet", "F⁻": "singlet"}, "in_ωB97M-V_eV": {"adiabatic ionisation energy": 17.43, "adiabatic electron affinity": 3.34}}], "thresholds": [{"bond dissociation energy at 0 K": "RuF → Ru + F", "eV": {"ωB97M-V": 4.55, "PBE0-D3(BJ)": 4.2, "r²SCAN-D4": 4.38, "B2GP-PLYP-D3(BJ)": 4.26, "CCSD(T)": 4.26}, "agreement": "They agree on its sign, and span 0.35 eV (8% of ωB97M-V's).", "of_which_eV": {"zero-point": -0.03, "spin–orbit": 0.16}}, {"dissociative ionisation": "e⁻ + RuF → Ru⁺ + F + 2 e⁻", "eV": {"ωB97M-V": 11.44, "PBE0-D3(BJ)": 11.51, "r²SCAN-D4": 11.89, "B2GP-PLYP-D3(BJ)": 11.42, "CCSD(T)": 11.47}, "agreement": "They agree on its sign, and span 0.47 eV (4% of ωB97M-V's).", "of_which_eV": {"zero-point": -0.03, "spin–orbit": 0.02}, "dissociation_energy_of_RuF⁺_into_these_in_ωB97M-V_eV": 3.12}, {"dissociative ionisation": "e⁻ + RuF → Ru + F⁺ + 2 e⁻", "eV": {"ωB97M-V": 21.98, "PBE0-D3(BJ)": 21.63, "r²SCAN-D4": 21.91, "B2GP-PLYP-D3(BJ)": 21.63, "CCSD(T)": 21.59}, "agreement": "They agree on its sign, and span 0.39 eV (2% of ωB97M-V's).", "of_which_eV": {"zero-point": -0.03, "spin–orbit": 0.17}, "dissociation_energy_of_RuF⁺_into_these_in_ωB97M-V_eV": 13.67}, {"dissociative attachment": "e⁻ + RuF → Ru⁻ + F", "eV": {"ωB97M-V": 3.61, "PBE0-D3(BJ)": 3.42, "r²SCAN-D4": 3.54, "B2GP-PLYP-D3(BJ)": 3.41, "CCSD(T)": 3.23}, "agreement": "They agree on its sign, and span 0.38 eV (11% of ωB97M-V's).", "of_which_eV": {"zero-point": -0.03, "spin–orbit": 0.16}, "dissociation_energy_of_RuF⁻_into_these_in_ωB97M-V_eV": 4.73}, {"dissociative attachment": "e⁻ + RuF → Ru + F⁻", "eV": {"ωB97M-V": 1.22, "PBE0-D3(BJ)": 0.98, "r²SCAN-D4": 1.09, "B2GP-PLYP-D3(BJ)": 0.91, "CCSD(T)": 0.92}, "agreement": "They agree on its sign, and span 0.31 eV (25% of ωB97M-V's).", "of_which_eV": {"zero-point": -0.03, "spin–orbit": 0.17}, "dissociation_energy_of_RuF⁻_into_these_in_ωB97M-V_eV": 2.35}, {"ion pair": "e⁻ + RuF → Ru⁺ + F⁻ + e⁻", "eV": {"ωB97M-V": 8.1, "PBE0-D3(BJ)": 8.29, "r²SCAN-D4": 8.61, "B2GP-PLYP-D3(BJ)": 8.06, "CCSD(T)": 8.13}, "agreement": "They agree on its sign, and span 0.55 eV (7% of ωB97M-V's).", "of_which_eV": {"zero-point": -0.03, "spin–orbit": 0.02}}]}], "notes": ["In ωB97M-V the lowest dissociative ionisation here is e⁻ + RuF → Ru⁺ + F + 2 e⁻, at 11.44 eV. It's the lowest in the other methods too.", "In ωB97M-V the lowest dissociative attachment here is e⁻ + RuF → Ru + F⁻, at 1.22 eV. It's the lowest in the other methods too."]}, "structures": [{"species": "RuF", "spin": "quartet", "⟨S²⟩_in_ωB97M-V": 3.76, "spins_relaxed": ["doublet", "quartet", "sextet"], "in_ωB97X-D3(BJ)": {"parts": [{"part": "Ru", "count": 1, "Hirshfeld_charge_e": 0.38, "Hirshfeld_spin": 2.89}, {"part": "F", "count": 1, "distances_Å": {"Ru–F": 1.915}, "Hirshfeld_charge_e": -0.38, "Hirshfeld_spin": 0.11}], "zero_point_energy_eV": 0.034, "harmonic_wavenumbers_cm⁻¹": "542", "atoms_Å": "Ru 0.000 0.000 0.000; F 0.129 0.553 1.829"}}, {"species": "RuF⁺", "spin": "quintet", "⟨S²⟩_in_ωB97M-V": 6.0, "spins_relaxed": ["singlet", "triplet", "quintet", "septet"], "starts_relaxed": {"by DFT": 10}, "in_ωB97X-D3(BJ)": {"parts": [{"part": "Ru", "count": 1, "Hirshfeld_charge_e": 1.17, "Hirshfeld_spin": 3.62}, {"part": "F", "count": 1, "distances_Å": {"Ru–F": 1.818}, "Hirshfeld_charge_e": -0.17, "Hirshfeld_spin": 0.39}], "zero_point_energy_eV": 0.044, "harmonic_wavenumbers_cm⁻¹": "715", "atoms_Å": "Ru 0.000 0.000 0.000; F 0.130 0.506 1.741"}}, {"species": "RuF⁻", "spin": "quintet", "⟨S²⟩_in_ωB97M-V": 6.02, "spins_relaxed": ["singlet", "triplet", "quintet"], "electronic_energies_of_other_low_spins_over_this_one_eV": {"triplet": {"ωB97M-V": 0.25, "PBE0-D3(BJ)": 0.39, "r²SCAN-D4": 0.47, "B2GP-PLYP-D3(BJ)": 0.47, "note": "This is a mixture of spins (⟨S²⟩ is 2.71 in ωB97M-V), so the pure triplet's gap may differ much."}}, "starts_relaxed": {"by DFT": 9}, "in_ωB97X-D3(BJ)": {"parts": [{"part": "Ru", "count": 1, "Hirshfeld_charge_e": -0.53, "Hirshfeld_spin": 3.83}, {"part": "F", "count": 1, "distances_Å": {"Ru–F": 2.009}, "Hirshfeld_charge_e": -0.47, "Hirshfeld_spin": 0.17}], "zero_point_energy_eV": 0.027, "harmonic_wavenumbers_cm⁻¹": "441", "atoms_Å": "Ru 0.000 0.000 0.000; F 0.104 0.600 1.915"}}], "notes_on_the_results": {"doubts": ["ωB97M-V is 0.45 eV from CCSD(T) for the vertical electron affinity (and over 0.35 eV for the adiabatic electron affinity, the anion's vertical detachment energy and 2 thresholds), so the main value is unsure.", "The spin–orbit shift, which is only rough for a transition metal's ions, is 0.17 eV for e⁻ + RuF → Ru + F⁻ (and over 0.1 eV for the anion's vertical detachment energy, the vertical electron affinity, the adiabatic electron affinity, the adiabatic ionisation energy, the vertical ionisation energy and 3 more thresholds).", "The lowest state of RuF⁻ at the neutral's structure differs from the neutral's by more than one electron's orbital, so a spectrum's first strong band may be another's.", "The lowest state of RuF at the anion's structure differs from the anion's by more than one electron's orbital, so a spectrum's first strong band may be another's."]}, "run_times": ["ωB97X-D3(BJ) relaxations of a neutral species, with its vibrations, and its single points in four functionals and with spin–orbit coupling, and its ions at that structure, its Hartree–Fock orbitals and its dipole in small fields, in PySCF, 3 runs (1 to 2 atoms): 14 to 232 s each on 4 vCPUs (AMD EPYC).", "CCSD(T) in a quadruple-zeta basis, in PySCF, 3 runs (2 atoms): 40 to 117 s each on 8 vCPUs (AMD EPYC, Intel Xeon).", "ωB97X-D3(BJ) relaxations of a cation, with its vibrations, and its single points in four functionals and with spin–orbit coupling, in PySCF, 3 runs (1 to 2 atoms): 10 to 106 s each on 4 vCPUs (AMD EPYC).", "ωB97X-D3(BJ) relaxations of an anion, with its vibrations, and its single points in four functionals and with spin–orbit coupling, in PySCF, 3 runs (1 to 2 atoms): 13 to 258 s each on 4 vCPUs (AMD EPYC).", "CCSD(T) in a quadruple-zeta basis, in PySCF, 6 runs (1 atoms): 7 to 47 s each on 4 vCPUs (AMD EPYC)."]}